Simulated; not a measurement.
{"formula": "CaYO(BO3)", "space_group": "Pnma", "property": "refractive index and optical absorption", "method": {"name": "r²SCAN by independent particles, moved to HSE06's gap, without excitons, local fields, phonons or spin–orbit coupling", "program": "dft", "known_error": "In our tests on 54 crystals with direct gaps over 1.2 eV, it missed the refractive index measured below the gap by 3% on average, while Abbe numbers were about a quarter too high, and absorption near the edge was often only half the measured."}, "notes": ["The onsets share the error of HSE06's gap. In our tests on 19 crystals other than halides to which it gave over 6 eV, HSE06 missed the measured gap, mostly an edge of absorption, by 0.65 eV on average, and was usually too narrow.", "The remaining notes are on the crystal's structure and ground state.", "The gap in r²SCAN is typically 20 to 30% too narrow, by our tests."], "values": {"refractive_index_at_long_wavelengths": 1.74, "electronic_permittivity": 3.03, "refractive_index_at_589_nm": 1.76, "refractive_index_at_589_nm_by_polarisation": {"along a": 1.76, "along b": 1.74, "along c": 1.77}, "birefringence_at_long_wavelengths": 0.031, "birefringence_at_589_nm": 0.032, "abbe_number": 58, "onset_of_direct_absorption_at_1_per_μm_eV": 6.37, "onset_above_band_gap_eV": 0.31, "onset_of_direct_absorption_at_10_per_μm_eV": 7.63, "direct_absorption_at_589_nm_per_μm": 0, "efficiency_of_an_ideal_solar_cell_0.5_μm_thick_by_direct_absorption_percent": 0.0}, "structure": {"cell": {"a": 10.445, "b": 3.58, "c": 9.599}, "sites": [["Ca", "4c", 0.0834, 0.25, 0.1698], ["Y", "4c", 0.1126, 0.25, 0.5875], ["B", "4c", 0.1997, 0.25, 0.8685], ["O", "4c", 0.0065, 0.25, 0.3856], ["O", "4c", 0.0676, 0.25, 0.8511], ["O", "4c", 0.2511, 0.25, 0.0006], ["O", "4c", 0.2761, 0.25, 0.7502]], "relaxed_in": "r²SCAN", "starting_structure": "a calculated one from the Materials Project"}, "ground_state": {"method": "r²SCAN", "program": "dft", "energy_above_hull_meV_per_atom": 0, "magnetic_order": "none"}, "notes_on_the_results": {"notes": ["Every transition is moved up by 1.12 eV, which makes the least direct gap 6.06 eV, as in HSE06. That is also its band gap.", "The transition across r²SCAN's least direct gap, at Γ, is forbidden or nearly so: its Kane energy 2|p|²/m is under 0.01 eV. The first transition at that point whose mean Kane energy is 1 eV or more lies 1.75 eV higher.", "Direct absorption that is under 1 per μm, but can still matter in a thick piece, begins at the least direct gap of 6.06 eV.", "Some polarisation reaches 1 per μm at 6.20 eV, and at 6.80 eV all of them do, a spread of 0.60 eV. By axis, it is first reached at 6.53 eV along a, 6.80 eV along b and 6.20 eV along c.", "Up to 13 eV, the mean ε₂, smoothed, has peaks of 4.8 at 10.1 eV and 4.5 at 11.1 eV."]}, "run_times": {"this_property": ["HSE06 single point with band energies (28 atoms, 24 k-points, bands at 4 k-points): 29 s on 16 vCPUs (AMD EPYC).", "r²SCAN single point with independent-particle optics, 2 runs (28 atoms, 60 k-points): 24 s (1 k-point for the optics, 91 empty bands) and 6.4 min (120 empty bands) on 4 vCPUs (AMD EPYC).", "Together these used 35 vCPU-minutes."]}}